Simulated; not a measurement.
{"formula": "MgZnO2", "space_group": "Pmc2_1", "property": "point defect", "of": {"defect": "interstitial Zn"}, "method": {"name": "r²SCAN supercell at one k-point, searched from several starting structures in PBEsol, relaxed in VASP, given its energies by single points in our DFT code, corrected for its size, and set against HSE06's band edges, with VASP's changes of energy in a larger supercell of 160 atoms", "program": "VASP 6.6.1 for the supercells' structures, with our DFT code for their energies, our DFT code for the band edges and the permittivity, and pydefect 0.10.1 for the correction", "known_error": "This sort of defect wasn't checked systematically, but donors' levels deeper than 0.1 eV were 0.4 eV from measured ones on average, and anion vacancies' 0.6 eV; formation energies were 0.5 eV off for Schottky and Frenkel pairs, nearly all in halides, and a like calculation of neutral oxygen vacancies was 0.8 eV off; those tests had no larger supercell. All those tests but the oxygen vacancies' had VASP's energies for the supercells, and not our DFT code's. The cells weren't relaxed again in our DFT code, which would usually change the energies only slightly."}, "notes": ["Charges from +2 to 0 were calculated, in a supercell of 64 atoms whose images lie 10.0 Å apart. There, at one mean-value k-point, away from Γ, VASP relaxed 15 defect structures with PBEsol, and then, with r²SCAN, the best at each charge that the defect held. A relaxation stops, often at its first step in the second functional, once it is predicted to gain under 4 meV more in the first or 8 meV in the second, and that gain is counted. One that runs out of steps may have up to 50 meV left. The size correction (after Kumagai and Oba) uses a static permittivity of 6.5 to 7.7 by axis.", "The remaining notes are on the crystal's structure and ground state.", "The gap in r²SCAN is typically 20 to 30% too narrow, by our tests."], "caution": "Some of these results are doubtful; see the notes after them.", "structure": {"cell": {"a": 3.265, "b": 5.614, "c": 5.153}, "sites": [["Mg", "2a", 0, 0.1706, 0], ["Zn", "2b", 0.5, 0.3329, 0.5002], ["O", "2a", 0, 0.1638, 0.6163], ["O", "2b", 0.5, 0.3324, 0.1146]], "relaxed_in": "r²SCAN", "starting_structure": "an ordered model of a disordered alloy, made by putting other elements into a structure from the Materials Project or the Crystallography Open Database and relaxing it with the learned potential PET-OMat"}, "values": {"host_band_gap_eV": 3.86, "stable_charges": [2, 1, 0], "further_charges_may_be_stable": true, "transition_levels": [{"charges": "+2/+1", "above_valence_band_eV": 3.56, "below_conduction_band_eV": 0.3}, {"charges": "+1/0", "above_valence_band_eV": 3.57, "below_conduction_band_eV": 0.29}], "formation_energy_with_fermi_level_at_valence_band_top_eV": {"+2": -2.62, "+1": 0.94, "0": 4.51}, "formation_energy_with_fermi_level_in_mid_gap_eV": 1.24, "growth_for_these_energies": {"favours_the_defect": "most", "chemical_potentials_from_elements_at_0_K_eV": {"Zn": 0.0}, "in_equilibrium_with": ["the phases into which the crystal would decompose, in its place", "elemental Zn"]}, "opposite_growth": {"chemical_potentials_from_elements_at_0_K_eV": {"Zn": -2.17}, "in_equilibrium_with": ["the phases into which the crystal would decompose, in its place", "O₂ gas at 1000 K and 1 bar", "solid MgO from the Materials Project"], "adds_to_formation_energy_eV": 2.17}, "unpaired_electrons": {"+2": 0, "+1": 1, "0": 0}}, "ground_state": {"method": "r²SCAN", "program": "our DFT code", "energy_above_hull_meV_per_atom": 51, "magnetic_order": "none"}, "notes_on_the_results": {"notes": ["Aligned by the mean electrostatic potential, HSE06's valence-band top lies 0.91 eV below r²SCAN's, and its conduction-band bottom 0.29 eV above r²SCAN's, whose gap is 2.66 eV with the supercell's settings. Unless it is said below, a deep level stays put while those edges move, so its depth changes by that edge's shift.", "The formation energies and levels are from single points in our DFT code with r²SCAN, at the same k-point, on the structures that VASP relaxed: the perfect cell's and the defect's at charges of +2, +1 and 0. The elements' energies are our DFT code's too, as the chemical potentials are. The structures, the spins, the orbitals that decide which states count, the changes in the larger supercell and the relaxation that follows a capture are VASP's. So are r²SCAN's own gap and band edges above.", "With r²SCAN, VASP also relaxed the states that are stable or nearly so in a larger supercell, of 160 atoms whose images lie 13.1 Å apart, and corrected them likewise. That changed their energies by −0.05 eV at +2, −0.17 eV at +1 and −0.04 eV at 0. The results include those changes, while the structures, the relaxation that follows a capture and any other state's energy are the first cell's. Counting from the valence-band top, the first cell alone gave (+2/0) at 3.56 eV.", "At a charge of +1 the electron has a wide orbital made of the band's own states, so that electron's energy is counted from the conduction-band bottom, and moves with it from r²SCAN to HSE06.", "At a charge of +2, it has 6 O at 2.04 to 2.33 Å, 2 Zn at 2.40 Å and 1 Mg at 2.45 Å. At a charge of +1, with one unpaired electron, it has 6 O at 2.02 to 2.42 Å and 2 Zn at 2.42 Å. At a charge of 0, it has 3 O at 1.96 to 2.12 Å and 1 Zn at 2.20 Å, and one Zn atom has moved 1.0 Å away from it.", "These energies put the crystal 51 meV per atom above its competing phases of other formulas, so it is taken as level with them, which narrows the chemical potentials' range or fixes them.", "The following capture's numbers are only for information, and aren't settled, since a carrier has a wide orbital, which so small a cell confines. At a charge of +1 the defect can capture a hole from the valence-band top, which frees 3.56 eV. The atoms then move, and give 0.30 eV to phonons, so the emission peaks at 3.27 eV. Of that relaxation, 0.26 eV is the correction for the cell's size, mostly for the ions' polarisation beyond it. The motion and its forces are only those within the cell. They relax too little within the cell for the phonons' energy to be told from noise, but by a classical estimate the band is 0.29 eV wide at half its height at 300 K. As it came, that energy is 58 meV, for a Huang–Rhys factor of 5.1, which is only for information. The two states' parabolas cross 9.0 eV up, which is the classical barrier to capture without light. Any error in HSE06's gap passes into these energies. With so little relaxation the barrier can't be told from noise either. In our tests in GaN, this method's emission peaks were 0.15 to 0.9 eV too low.", "No run was made at a negative charge, since the search stops where PBEsol shows no level of the defect's own for more electrons, so such a state isn't ruled out.", "O₂ is taken as no richer than at 1000 K and 1 bar, and all else is at 0 K. With the Fermi level less than 1.31 eV above the valence-band top its energy is below zero, so it would form until it had pushed the Fermi level back. No growth is in equilibrium with so unstable a crystal. Its own atoms' chemical potentials are on average 0.05 eV higher than those that are used, and one element's may be several times that, which would shift the formation energies, but not the levels.", "The charge +1 is stable by only 0.01 eV, which is within this method's error, so it may not be stable at all. Each charge's spin was chosen in PBEsol, at a k-point that splits degenerate levels, so a higher one may be the true one. Only its likeliest places were calculated, so a lower one may have been missed. Only the nearest neighbours are listed, so longer bonds may be left out. HSE06 often makes so wide a gap too narrow, by a few tenths of an eV or, in the widest, by over 2 eV, so levels may lie further from one edge or both than is given, and one just inside the true gap may be missed. The edges' error also passes into the formation energies of charged states, and of those with a shallow or localised carrier.", "Another form of this crystal is 1 meV per atom lower, so this one may be unstable to a distortion that this supercell can't hold."]}, "run_times": {"this_property": ["Our DFT code, r²SCAN single point, 5 runs: from 12 s (8 atoms, 90 k-points) to 23 s (65 atoms, 1 k-point, spin-polarised, charged cell) on 4 vCPUs (Intel Xeon), summing to 73 s.", "Our DFT code, HSE06 single point with band energies (8 atoms, 108 k-points, bands at 4 k-points): 38 s on 16 vCPUs (AMD EPYC).", "Our DFT code, r²SCAN single point with band energies (8 atoms, 250 k-points, bands at 4 k-points): 14 s on 4 vCPUs (Intel Xeon).", "Our DFT code, r²SCAN DFPT Γ-point phonons, permittivity and Born charges with their ground state (8 atoms, 160 k-points, further k-points of its own for the field's response): 16 s on 16 vCPUs (AMD EPYC).", "pydefect, finite-size charge corrections, 17 runs: 2 to 3 s each on 4 vCPUs (AMD EPYC), summing to 38 s.", "Its runs, timed or not, include those on the perfect crystal, and any on an element, but not those behind its hull of competing phases."]}}